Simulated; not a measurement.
{"formula": "K2InCl5·H2O", "space_group": "Pnma", "property": "Bader charges", "method": {"name": "r²SCAN, with Bader's analysis of the density", "program": "our DFT code", "known_error": "In our tests on over 100 crystals, our DFT code's and VASP's mean charges of an element differed by 0.01 e in the median, and by about 0.3 e at most, in perchlorates, where our DFT code's match a calculation with all the electrons."}, "notes": ["A Bader charge is not an oxidation state: in a salt it's usually smaller, and in an alloy it also counts how the atoms share the space.", "Our own script averages the atoms' charges, and gives any maximum of the density on a bond between two like atoms of a non-metal or metalloid to those atoms.", "The remaining notes are on the crystal's structure and ground state.", "The gap in r²SCAN is typically 20 to 30% too narrow, by our tests."], "values": {"mean_charges_e": {"K": 0.89, "In": 1.8, "O": -1.25, "H": 0.63, "Cl": -0.72}, "mean_basin_volumes_Å3": {"K": 22.7, "In": 13.0, "O": 17.9, "H": 2.0, "Cl": 34.3}}, "structure": {"cell": {"a": 14.017, "b": 9.55, "c": 7.54}, "sites": [["K", "8d", 0.1522, 0.002, 0.1205], ["In", "4c", 0.3906, 0.25, 0.1911], ["O", "4c", 0.0223, 0.25, 0.4655], ["H", "8d", 0.0424, 0.1677, 0.5333], ["Cl", "4c", 0.2439, 0.25, 0.3782], ["Cl", "4c", 0.2935, 0.25, 0.9108], ["Cl", "4c", 0.4939, 0.25, 0.4662], ["Cl", "8d", 0.1033, 0.4876, 0.6945]], "relaxed_in": "r²SCAN", "starting_structure": "a measured one from the Crystallography Open Database"}, "ground_state": {"method": "r²SCAN", "program": "our DFT code", "energy_above_hull_meV_per_atom": 0, "magnetic_order": "none"}, "run_times": {"this_property": ["Our DFT code, r²SCAN single point with Bader charges (44 atoms, 36 k-points): 22 s on 16 vCPUs (AMD EPYC)."]}}